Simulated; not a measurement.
{"reaction": "BMe3(thf) → BMe3 + THF", "what": "Loss of thf from trimethyl(tetrahydrofuran)boron as a neutral molecule, in the gas", "ligands": {"Me": "methyl", "thf": "tetrahydrofuran"}, "about": "Each species is calculated as one uncharged molecule in vacuum, in its lowest form found, whatever its form in a real solid, liquid or vapour. Molecules are chosen to fill series, and some have never been made.", "series": ["Loss of thf from MMe3(thf) as a neutral molecule, in the gas", "Loss of L from BMe3L as a neutral molecule, in the gas", "Loss of thf from B(thf)Z3 as a neutral molecule, in the gas"], "method": {"program": "The DFT code, in Gaussian basis sets, with all electrons and scalar relativity (X2C).", "structures": "Shapes, conformers and spins were searched with the learned potential OrbMol-v2. The lowest few of each spin were then relaxed in PBE0-D3(BJ), which also gave the harmonic vibrations. That used x2c-TZVPPall on C and H, and the energies' basis on other atoms.", "energies": "Single points on those structures, each with a search for lower electronic states, in x2c-TZVPPall (quadruple zeta from K on) with added diffuse functions, and with no counterpoise correction. Open shells are unrestricted, and so is a singlet where that lowers it. Each species has the spin that is lowest in ωB97M-V, which is the main method. ωB97M(2) is a double hybrid.", "CCSD(T)": "On restricted Hartree–Fock orbitals, in x2c-TZVPPall, plus MP2's change on going to x2c-QZVPPall with added diffuse functions. Hf to Hg instead have cc-pwCVTZ-PP and cc-pwCVQZ-PP, with core potentials. The valence is correlated, with any shells just under it, and the rest is frozen. It isn't extrapolated to a complete basis.", "thermal_terms": "An ideal gas at 1 bar, of rigid rotors with PBE0-D3(BJ)'s unscaled harmonic vibrations. The entropy of modes under about 100 cm⁻¹ is damped by Grimme's formula. Only one conformer counts, so entropies and free energies of floppy molecules are rough. All the methods share these terms, and the spin–orbit shift.", "charges_and_bond_orders": "Intrinsic charges and spin populations come from the DFT code's own form of intrinsic atomic orbitals, and bond orders are Wiberg–Mayer indices in similar orbitals.", "spin_orbit_coupling": "Only degenerate radicals' first-order lowering is counted, from their PBE0 orbitals, or for a free atom from the DFT code's built-in PBE atom."}, "check_against_measurements": "On 25 measured binding enthalpies of neutral ligands (mostly CO on transition metals, and amines and ethers on group 13), ωB97M-V is off by a mean of 13 kJ/mol (12%), and misses the marks that were set beforehand. Its changes between like molecules are 52% off, and 23 of the 27 clear ones have the right sign. The other methods' mean errors are PBE0-D3(BJ) 14% (a miss), r²SCAN-D4 17% (a miss), ωB97M(2) 27% (a miss), CCSD(T) 9.9% on 18. CCSD(T)'s leaves out 2 cases with a free Cu atom or opposed spins, withheld by a rule made after this check showed that such values can be far off.", "check_of_the_search": "Of 139 random reactions that were searched again, with 2.5 times the effort and other random starts, 0 of 263 species and 2 of 32 saddles came out over 4 kJ/mol lower. The largest fall in a barrier was 41 kJ/mol (13%). The reaction enthalpies moved by a mean of 0.1 kJ/mol (0.04%). That leaves out 1 whose repeat hadn't ended.", "products_less_reactants": {"enthalpy_at_298_K_kJ_per_mol": {"ωB97M-V": 33.1, "PBE0-D3(BJ)": 27.7, "r²SCAN-D4": 28.9, "ωB97M(2)": 34.9, "CCSD(T)": 37.6}, "agreement": "The 5 values agree on its sign. They span 10 kJ/mol, or 30% of ωB97M-V's.", "its_parts_kJ_per_mol": {"ωB97M-V electronic energy": 42.4, "spin–orbit shift": 0.0, "PBE0-D3(BJ) zero-point energy": -12.9, "heating to 298 K": 3.5}, "PBE0-D3(BJ)_entropy_at_298_K_J_per_mol_K": 188, "ωB97M-V_Gibbs_energy_at_1_bar_kJ_per_mol": {"298 K": -23, "500 K": -59, "700 K": -93}, "D3(BJ)_dispersion's_part_of_PBE0's_value_kJ_per_mol": 19.1}, "the_broken_bond_in_PBE0-D3(BJ)": {"ligand": "thf", "distances_Å": {"B–O": 1.746}, "bond_order": 0.49, "relaxed_force_constant_N_per_m": 45, "ligand's_intrinsic_charge_e": 0.31, "ligand's_Bader_charge_e": 0.05, "electronic_energy_to_part_the_unrelaxed_fragments_kJ_per_mol": 92, "their_relaxation_afterwards_kJ_per_mol": {"the rest": -52, "the ligand": -3}}, "ceilings_on_the_rate": {"method": "A rough ceiling, as no path was searched: the equilibrium constant, times the rate at which the two products would rejoin if every collision of hard spheres 5 Å across did so, and at most kT/h. A barrier to rejoining, a change of spin or the need to line up makes the real rate lower, perhaps by powers of ten. It's the forward rate alone, in the high-pressure limit, so a small molecule at a reactor's pressure can be far slower, and a surface far faster. The rates aren't checked against measurements, and an error of 10 kJ/mol changes one 8-fold at 300 °C. The methods share their entropies, whose error can be tenfold too, and isn't in the spread.", "200 °C": "In every method it's at the cap that kT/h sets, 10^13.0 per s, so the energies don't limit it.", "300 °C": "In every method it's at the cap that kT/h sets, 10^13.1 per s, so the energies don't limit it.", "400 °C": "In every method it's at the cap that kT/h sets, 10^13.1 per s, so the energies don't limit it."}, "species": [{"species": "BMe3(thf)", "name": "trimethyl(tetrahydrofuran)boron", "formula": "C7H17BO", "spin": "singlet", "starts_relaxed": {"by the learned potential": 40, "by DFT, until clearly higher": 4}, "in_PBE0-D3(BJ)": {"bonds_to_the_centre": [{"ligand": "Me", "count": 3, "distances_Å": {"B–C": 1.603}, "bond_order": 0.97, "relaxed_force_constant_N_per_m": 316, "ligand's_intrinsic_charge_e": -0.19}, {"ligand": "thf", "count": 1, "distances_Å": {"B–O": 1.746}, "bond_order": 0.49, "relaxed_force_constant_N_per_m": 45, "ligand's_intrinsic_charge_e": 0.31}], "angles_degrees": {"C–B–C": [114, 115], "C–B–O": [103, 105]}, "centre's_charge_e": {"intrinsic": 0.27, "Bader": 2.0}, "dipole_moment_D": 4.73, "highest_filled_level_eV": -7.28, "orbital_gap_eV": 6.9, "zero_point_energy_kJ_per_mol": 615.7, "entropy_at_298_K_J_per_mol_K": 432, "strongest_harmonic_infrared_bands_[cm⁻¹,km/mol]": [[886, 139], [1322, 157], [3074, 75], [3086, 161], [3094, 74]], "atoms_Å": "B 0.000 0.000 0.000; C -0.607 -0.868 -1.204; H -1.427 -0.303 -1.658; H -1.034 -1.832 -0.906; H 0.120 -1.056 -2.001; C -0.925 0.108 1.309; H -0.450 0.617 2.155; H -1.313 -0.850 1.674; H -1.805 0.708 1.056; C 0.681 1.376 -0.466; H 1.123 1.965 0.344; H -0.096 2.007 -0.910; H 1.444 1.236 -1.239; C 3.041 -1.509 2.040; C 1.906 -2.514 2.190; C 1.135 -2.328 0.899; O 1.370 -0.957 0.505; C 2.336 -0.346 1.382; H 3.821 -1.903 1.386; H 3.498 -1.228 2.988; H 1.280 -2.252 3.045; H 2.248 -3.541 2.318; H 0.062 -2.470 1.003; H 1.506 -2.963 0.094; H 2.975 0.288 0.772; H 1.802 0.271 2.108"}}, {"species": "BMe3", "name": "trimethylborane", "formula": "C3H9B", "spin": "singlet", "starts_relaxed": {"by the learned potential": 16, "by DFT, until clearly higher": 1}, "in_PBE0-D3(BJ)": {"bonds_to_the_centre": [{"ligand": "Me", "count": 3, "distances_Å": {"B–C": 1.568}, "bond_order": 1.03, "relaxed_force_constant_N_per_m": 368, "ligand's_intrinsic_charge_e": -0.14}], "angles_degrees": {"C–B–C": [120]}, "centre's_charge_e": {"intrinsic": 0.41, "Bader": 2.01}, "dipole_moment_D": 0.0, "highest_filled_level_eV": -8.5, "orbital_gap_eV": 8.29, "zero_point_energy_kJ_per_mol": 295.4, "entropy_at_298_K_J_per_mol_K": 322, "strongest_harmonic_infrared_bands_[cm⁻¹,km/mol]": [[985, 27], [1180, 108], [1324, 262], [3081, 29], [3124, 89]], "atoms_Å": "B 0.000 0.000 0.000; C 1.081 -0.205 -1.118; H 1.787 0.635 -1.079; H 0.628 -0.141 -2.113; H 1.655 -1.131 -1.052; C -0.105 -1.022 1.185; H 0.853 -1.059 1.718; H -0.892 -0.817 1.913; H -0.245 -2.036 0.796; C -0.974 1.227 -0.068; H -1.012 1.754 0.891; H -1.993 0.848 -0.220; H -0.764 1.949 -0.860"}}, {"species": "THF", "name": "tetrahydrofuran", "formula": "C4H8O", "smiles": "C1CCOC1", "spin": "singlet"}], "run_times": ["search over shapes, conformers and spins, with the learned potential OrbMol-v2, 3 runs (13 to 26 atoms): 16 to 77 s each on 4 vCPUs (AMD EPYC).", "PBE0-D3(BJ) relaxations and vibrations, in the DFT code (26 atoms): 224 s on 8 vCPUs (AMD EPYC).", "single points in four functionals, with PBE0's charges and bond orders, in the DFT code (26 atoms): 137 s on 8 vCPUs (AMD EPYC).", "PBE0-D3(BJ) relaxations and vibrations, in the DFT code, 2 runs (13 atoms): 20 to 22 s each on 4 vCPUs (AMD EPYC).", "single points in four functionals, with PBE0's charges and bond orders, in the DFT code, 2 runs (13 atoms): 42 to 46 s each on 4 vCPUs (AMD EPYC).", "CCSD(T) in a triple-zeta basis, and MP2 in a quadruple-zeta one, in the DFT code (26 atoms): 465 s on 32 vCPUs (AMD EPYC).", "CCSD(T) in a triple-zeta basis, and MP2 in a quadruple-zeta one, in the DFT code (13 atoms): 21 s on 8 vCPUs (AMD EPYC).", "CCSD(T) in a triple-zeta basis, and MP2 in a quadruple-zeta one, in the DFT code (13 atoms): 18 s on 16 vCPUs (AMD EPYC).", "PBE0-D3(BJ) single points of the two unrelaxed fragments, in the DFT code (13 atoms): 7 s on 8 vCPUs (AMD EPYC)."]}